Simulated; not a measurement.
{"series": "OH, at the dangling bond that H174 leaves in a stack of Si₃N₄ on the polar faces of Al₀.₂₅Ga₀.₇₅N, and in stacks of the same bonding, by the channel's share of Al", "what_changes": "the channel's share of Al", "about": "These values are gathered from the members' own records, and the series may have further members that aren't given here. A pair of members is compared in the methods that have both. The methods disagree on it if two put it in opposite orders, each by more than any stated margin, and it's otherwise too close to tell if one is within that margin. Signs are counted likewise. A percentage is null where the mean size is within the margin. Agreement between methods doesn't show that they're right.", "quantities": [{"quantity": "the binding energy against the free atoms or radicals, in eV, with the Fermi level at mid-gap in the material that each member names", "methods_and_checks": [{"for": ["0%: a dangling bond on N, backed by three Ga, with GaN"], "about": "Plane-wave PAW DFT, with waves that fade out about a cutoff of 510 eV and end at 561, the one k-point (¼, ¼, ¼) and 0.01 eV of Gaussian smearing. The meta-GGA r²SCAN and the screened hybrid HSE06 each relaxed all the atoms, at a fixed lattice. The learned potential PET-MAD proposed the forms. Each defect is in its lowest held charge, and a group such as OH is whole unless a note says otherwise. A layer's band edges are calculated apart, in the same functional on a k-mesh, and lined up by the potential at its inner atoms. They are the bulk material's, and lack a thin layer's confinement, though a monolayer's are those of the lone sheet. A crystal's have r²SCAN's shift from spin–orbit coupling, which nothing else has, and a glass's lie in the tails of its bands. Against 10 measured activation energies of H₂'s reaction with dangling bonds and of the H's loss, with zero-point terms, HSE06 was 0.35 eV off on average (16% of their size). That missed our marks, but beat predicting no change between like cases. The others' mean misses were: HISS 0.36 eV (17%), r²SCAN 0.39 eV (18%). At the Si and Ge of a channel, its barriers counted from H₂ in the gas were on average 0.33 eV too low (21%), and its energies to free an H atom 0.48 eV too high (18%). Some of the measured barriers count from H₂ dissolved in the oxide, which could move that first error by 0.1 eV (6%) either way. Those are all in Si, SiGe, SiC or SiO₂, and no other material's, passivant's or step's energy was checked. r²SCAN's anharmonic X–H stretches were on average 2.6% from 12 measured ones, some of them on free surfaces. That failed our check, as it did no better between like cases than predicting no change. Against 10 measured levels of dangling bonds at Si and SiC under SiO₂, HSE06 was 0.58 eV off on average (28% of the gap). That failed our check, as it did no better between like cases than predicting no change. On Si its +1/0 levels were on average 0.31 eV too low (28%), and its 0/−1 levels 0.13 eV too high (12%). On SiC those of a C adatom over a second-layer C, which may not be the measured centre, were 2.01 eV too high (62%). On the hollow site, which was tried afterwards, its +1/0 level was 0.43 eV too low (13%), and its 0/−1 level 0.92 eV too high (28%). Against 46 measured levels of main-group defects in bulk crystals, placed in the middle of such stacks' channels, HSE06 gave a value for 43, and was 0.13 eV off on average (7% of the gap). That missed our marks, but beat predicting no change between like cases. Against 24 measured levels of transition metals placed likewise, HSE06 was 0.18 eV off on average (13% of the gap). That passed our check. Against 9 measured levels in insulators, which are less surely assigned, HSE06 gave a value for 7, and was 0.54 eV off on average (8% of the insulator's calculated gap), mostly too low. That missed our marks, but beat predicting no change between like cases. Against 36 measured valence offsets at insulators, HSE06 was 0.73 eV off on average (36% of their size), mostly too low. That missed our marks, but beat predicting no change between like cases. HSE06's isotropic hyperfine couplings were a median of 22% from 9 measured ones. That missed our marks, but beat predicting no change between like cases. For Si₃N₄ on the polar faces of GaN, the HSE06 barrier for holes from amorphous Si₃N₄ into GaN, at its (0001) face, is 0.10 eV (23%) over the median of 4 laboratories' measurements, which span 1.6 eV. For Si₃N₄ on the polar faces of GaN, the HSE06 barrier for holes from GaN into amorphous Si₃N₄, at its (000-1) face, is 0.51 eV (11% of the latter layer's calculated gap) under the median of 2 laboratories' measurements. At the nitride's K centre (a dangling bond on Si with three N behind it), HSE06 had the neutral's spin on that Si, as measured, at 6 of 6 sites, and the measured negative U at 2 of 6 sites (with no value at 1). The mean of its two levels was 1.22 eV too low (27% of the gap). This is no independent check. "}, {"for": ["25%: a dangling bond on N, backed by three Ga, with Al₀.₂₅Ga₀.₇₅N"], "about": "Plane-wave PAW DFT, with waves that fade out about a cutoff of 510 eV and end at 561, the one k-point (¼, ¼, ¼) and 0.01 eV of Gaussian smearing. The meta-GGA r²SCAN and the screened hybrid HSE06 each relaxed all the atoms, at a fixed lattice. The learned potential PET-MAD proposed the forms. Each defect is in its lowest held charge, and a group such as OH is whole unless a note says otherwise. A layer's band edges are calculated apart, in the same functional on a k-mesh, and lined up by the potential at its inner atoms. They are the bulk material's, and lack a thin layer's confinement, though a monolayer's are those of the lone sheet. A crystal's have r²SCAN's shift from spin–orbit coupling, which nothing else has, and a glass's lie in the tails of its bands. Against 10 measured activation energies of H₂'s reaction with dangling bonds and of the H's loss, with zero-point terms, HSE06 was 0.35 eV off on average (16% of their size). That missed our marks, but beat predicting no change between like cases. The others' mean misses were: HISS 0.36 eV (17%), r²SCAN 0.39 eV (18%). At the Si and Ge of a channel, its barriers counted from H₂ in the gas were on average 0.33 eV too low (21%), and its energies to free an H atom 0.48 eV too high (18%). Some of the measured barriers count from H₂ dissolved in the oxide, which could move that first error by 0.1 eV (6%) either way. Those are all in Si, SiGe, SiC or SiO₂, and no other material's, passivant's or step's energy was checked. r²SCAN's anharmonic X–H stretches were on average 2.6% from 12 measured ones, some of them on free surfaces. That failed our check, as it did no better between like cases than predicting no change. Against 10 measured levels of dangling bonds at Si and SiC under SiO₂, HSE06 was 0.58 eV off on average (28% of the gap). That failed our check, as it did no better between like cases than predicting no change. On Si its +1/0 levels were on average 0.31 eV too low (28%), and its 0/−1 levels 0.13 eV too high (12%). On SiC those of a C adatom over a second-layer C, which may not be the measured centre, were 2.01 eV too high (62%). On the hollow site, which was tried afterwards, its +1/0 level was 0.43 eV too low (13%), and its 0/−1 level 0.92 eV too high (28%). Against 46 measured levels of main-group defects in bulk crystals, placed in the middle of such stacks' channels, HSE06 gave a value for 43, and was 0.13 eV off on average (7% of the gap). That missed our marks, but beat predicting no change between like cases. Against 24 measured levels of transition metals placed likewise, HSE06 was 0.18 eV off on average (13% of the gap). That passed our check. Against 9 measured levels in insulators, which are less surely assigned, HSE06 gave a value for 7, and was 0.54 eV off on average (8% of the insulator's calculated gap), mostly too low. That missed our marks, but beat predicting no change between like cases. Against 36 measured valence offsets at insulators, HSE06 was 0.73 eV off on average (36% of their size), mostly too low. That missed our marks, but beat predicting no change between like cases. HSE06's isotropic hyperfine couplings were a median of 22% from 9 measured ones. That missed our marks, but beat predicting no change between like cases. For Si₃N₄ on the polar faces of Al₀.₂₅Ga₀.₇₅N, the HSE06 barrier for holes from Al₀.₂₅Ga₀.₇₅N into amorphous Si₃N₄, at its (0001) face, is 0.83 eV (19% of the latter layer's calculated gap) under one laboratory's measurement. For Si₃N₄ on the polar faces of Al₀.₂₅Ga₀.₇₅N, the HSE06 barrier for electrons from Al₀.₂₅Ga₀.₇₅N into amorphous Si₃N₄, at its (0001) face, is 0.70 eV (94%) over one laboratory's measurement. At the nitride's K centre (a dangling bond on Si with three N behind it), HSE06 had the neutral's spin on that Si, as measured, at 6 of 6 sites, and the measured negative U at 2 of 6 sites (with no value at 1). The mean of its two levels was 1.22 eV too low (27% of the gap). This is no independent check. "}], "members": [{"member": "0%: a dangling bond on N, backed by three Ga, with GaN", "note": "At mid-gap HSE06 has the charge −1 when bare, and 0 with the passivant. The stack was built round an H atom at this site, so a larger passivant may have less room than one that was there as the insulator grew. With the passivant: In r²SCAN charge 0 lies 0.57 eV lower, by its relaxation alone, once the defect has moved to a site nearby, which isn't counted here.", "HSE06": 1.8, "HISS": 1.75, "r²SCAN": 1.72}, {"member": "25%: a dangling bond on N, backed by three Ga, with Al₀.₂₅Ga₀.₇₅N", "note": "At mid-gap HSE06 has the charge −1 when bare, and 0 with the passivant. The stack was built round an H atom at this site, so a larger passivant may have less room than one that was there as the insulator grew. With the passivant: In r²SCAN charge 0 lies 0.57 eV lower, by its relaxation alone, once the defect has moved to a site nearby, which isn't counted here.", "HSE06": 1.74, "HISS": 1.7, "r²SCAN": 1.66}], "agreement": {"margin": 0.05, "all methods": {"on_each_member's_sign": {"agree": 2, "disagree": 0}, "on_each_pair's_order": {"agree": 0, "disagree": 0, "too_close_to_tell": 1}}, "HISS against HSE06": {"on_each_member's_sign": {"agree": 2, "disagree": 0}, "on_each_pair's_order": {"agree": 0, "disagree": 0, "too_close_to_tell": 1}, "mean_difference": -0.045, "mean_absolute_difference_as_percent_of_the_mean_size": 2.5, "mean_absolute_difference_in_changes_between_members_as_percent_of_their_mean_size": 16.7}, "r²SCAN against HSE06": {"on_each_member's_sign": {"agree": 2, "disagree": 0}, "on_each_pair's_order": {"agree": 1, "disagree": 0}, "mean_difference": -0.08, "mean_absolute_difference_as_percent_of_the_mean_size": 4.5, "mean_absolute_difference_in_changes_between_members_as_percent_of_their_mean_size": 0.0}}}, {"quantity": "the energy that passivation takes up, in eV, with atoms exchanged with their elements and the Fermi level at mid-gap in the material that each member names", "methods_and_checks": [{"for": ["0%: a dangling bond on N, backed by three Ga, with GaN"], "about": "Plane-wave PAW DFT, with waves that fade out about a cutoff of 510 eV and end at 561, the one k-point (¼, ¼, ¼) and 0.01 eV of Gaussian smearing. The meta-GGA r²SCAN and the screened hybrid HSE06 each relaxed all the atoms, at a fixed lattice. The learned potential PET-MAD proposed the forms. Each defect is in its lowest held charge, and a group such as OH is whole unless a note says otherwise. A layer's band edges are calculated apart, in the same functional on a k-mesh, and lined up by the potential at its inner atoms. They are the bulk material's, and lack a thin layer's confinement, though a monolayer's are those of the lone sheet. A crystal's have r²SCAN's shift from spin–orbit coupling, which nothing else has, and a glass's lie in the tails of its bands. Against 10 measured activation energies of H₂'s reaction with dangling bonds and of the H's loss, with zero-point terms, HSE06 was 0.35 eV off on average (16% of their size). That missed our marks, but beat predicting no change between like cases. The others' mean misses were: HISS 0.36 eV (17%), r²SCAN 0.39 eV (18%). At the Si and Ge of a channel, its barriers counted from H₂ in the gas were on average 0.33 eV too low (21%), and its energies to free an H atom 0.48 eV too high (18%). Some of the measured barriers count from H₂ dissolved in the oxide, which could move that first error by 0.1 eV (6%) either way. Those are all in Si, SiGe, SiC or SiO₂, and no other material's, passivant's or step's energy was checked. r²SCAN's anharmonic X–H stretches were on average 2.6% from 12 measured ones, some of them on free surfaces. That failed our check, as it did no better between like cases than predicting no change. Against 10 measured levels of dangling bonds at Si and SiC under SiO₂, HSE06 was 0.58 eV off on average (28% of the gap). That failed our check, as it did no better between like cases than predicting no change. On Si its +1/0 levels were on average 0.31 eV too low (28%), and its 0/−1 levels 0.13 eV too high (12%). On SiC those of a C adatom over a second-layer C, which may not be the measured centre, were 2.01 eV too high (62%). On the hollow site, which was tried afterwards, its +1/0 level was 0.43 eV too low (13%), and its 0/−1 level 0.92 eV too high (28%). Against 46 measured levels of main-group defects in bulk crystals, placed in the middle of such stacks' channels, HSE06 gave a value for 43, and was 0.13 eV off on average (7% of the gap). That missed our marks, but beat predicting no change between like cases. Against 24 measured levels of transition metals placed likewise, HSE06 was 0.18 eV off on average (13% of the gap). That passed our check. Against 9 measured levels in insulators, which are less surely assigned, HSE06 gave a value for 7, and was 0.54 eV off on average (8% of the insulator's calculated gap), mostly too low. That missed our marks, but beat predicting no change between like cases. Against 36 measured valence offsets at insulators, HSE06 was 0.73 eV off on average (36% of their size), mostly too low. That missed our marks, but beat predicting no change between like cases. HSE06's isotropic hyperfine couplings were a median of 22% from 9 measured ones. That missed our marks, but beat predicting no change between like cases. For Si₃N₄ on the polar faces of GaN, the HSE06 barrier for holes from amorphous Si₃N₄ into GaN, at its (0001) face, is 0.10 eV (23%) over the median of 4 laboratories' measurements, which span 1.6 eV. For Si₃N₄ on the polar faces of GaN, the HSE06 barrier for holes from GaN into amorphous Si₃N₄, at its (000-1) face, is 0.51 eV (11% of the latter layer's calculated gap) under the median of 2 laboratories' measurements. At the nitride's K centre (a dangling bond on Si with three N behind it), HSE06 had the neutral's spin on that Si, as measured, at 6 of 6 sites, and the measured negative U at 2 of 6 sites (with no value at 1). The mean of its two levels was 1.22 eV too low (27% of the gap). This is no independent check. "}, {"for": ["25%: a dangling bond on N, backed by three Ga, with Al₀.₂₅Ga₀.₇₅N"], "about": "Plane-wave PAW DFT, with waves that fade out about a cutoff of 510 eV and end at 561, the one k-point (¼, ¼, ¼) and 0.01 eV of Gaussian smearing. The meta-GGA r²SCAN and the screened hybrid HSE06 each relaxed all the atoms, at a fixed lattice. The learned potential PET-MAD proposed the forms. Each defect is in its lowest held charge, and a group such as OH is whole unless a note says otherwise. A layer's band edges are calculated apart, in the same functional on a k-mesh, and lined up by the potential at its inner atoms. They are the bulk material's, and lack a thin layer's confinement, though a monolayer's are those of the lone sheet. A crystal's have r²SCAN's shift from spin–orbit coupling, which nothing else has, and a glass's lie in the tails of its bands. Against 10 measured activation energies of H₂'s reaction with dangling bonds and of the H's loss, with zero-point terms, HSE06 was 0.35 eV off on average (16% of their size). That missed our marks, but beat predicting no change between like cases. The others' mean misses were: HISS 0.36 eV (17%), r²SCAN 0.39 eV (18%). At the Si and Ge of a channel, its barriers counted from H₂ in the gas were on average 0.33 eV too low (21%), and its energies to free an H atom 0.48 eV too high (18%). Some of the measured barriers count from H₂ dissolved in the oxide, which could move that first error by 0.1 eV (6%) either way. Those are all in Si, SiGe, SiC or SiO₂, and no other material's, passivant's or step's energy was checked. r²SCAN's anharmonic X–H stretches were on average 2.6% from 12 measured ones, some of them on free surfaces. That failed our check, as it did no better between like cases than predicting no change. Against 10 measured levels of dangling bonds at Si and SiC under SiO₂, HSE06 was 0.58 eV off on average (28% of the gap). That failed our check, as it did no better between like cases than predicting no change. On Si its +1/0 levels were on average 0.31 eV too low (28%), and its 0/−1 levels 0.13 eV too high (12%). On SiC those of a C adatom over a second-layer C, which may not be the measured centre, were 2.01 eV too high (62%). On the hollow site, which was tried afterwards, its +1/0 level was 0.43 eV too low (13%), and its 0/−1 level 0.92 eV too high (28%). Against 46 measured levels of main-group defects in bulk crystals, placed in the middle of such stacks' channels, HSE06 gave a value for 43, and was 0.13 eV off on average (7% of the gap). That missed our marks, but beat predicting no change between like cases. Against 24 measured levels of transition metals placed likewise, HSE06 was 0.18 eV off on average (13% of the gap). That passed our check. Against 9 measured levels in insulators, which are less surely assigned, HSE06 gave a value for 7, and was 0.54 eV off on average (8% of the insulator's calculated gap), mostly too low. That missed our marks, but beat predicting no change between like cases. Against 36 measured valence offsets at insulators, HSE06 was 0.73 eV off on average (36% of their size), mostly too low. That missed our marks, but beat predicting no change between like cases. HSE06's isotropic hyperfine couplings were a median of 22% from 9 measured ones. That missed our marks, but beat predicting no change between like cases. For Si₃N₄ on the polar faces of Al₀.₂₅Ga₀.₇₅N, the HSE06 barrier for holes from Al₀.₂₅Ga₀.₇₅N into amorphous Si₃N₄, at its (0001) face, is 0.83 eV (19% of the latter layer's calculated gap) under one laboratory's measurement. For Si₃N₄ on the polar faces of Al₀.₂₅Ga₀.₇₅N, the HSE06 barrier for electrons from Al₀.₂₅Ga₀.₇₅N into amorphous Si₃N₄, at its (0001) face, is 0.70 eV (94%) over one laboratory's measurement. At the nitride's K centre (a dangling bond on Si with three N behind it), HSE06 had the neutral's spin on that Si, as measured, at 6 of 6 sites, and the measured negative U at 2 of 6 sites (with no value at 1). The mean of its two levels was 1.22 eV too low (27% of the gap). This is no independent check. "}], "members": [{"member": "0%: a dangling bond on N, backed by three Ga, with GaN", "note": "At mid-gap HSE06 has the charge −1 when bare, and 0 with the passivant. The stack was built round an H atom at this site, so a larger passivant may have less room than one that was there as the insulator grew. With the passivant: In r²SCAN charge 0 lies 0.57 eV lower, by its relaxation alone, once the defect has moved to a site nearby, which isn't counted here.", "HSE06": -1.41, "HISS": -1.52, "r²SCAN": -1.27}, {"member": "25%: a dangling bond on N, backed by three Ga, with Al₀.₂₅Ga₀.₇₅N", "note": "At mid-gap HSE06 has the charge −1 when bare, and 0 with the passivant. The stack was built round an H atom at this site, so a larger passivant may have less room than one that was there as the insulator grew. With the passivant: In r²SCAN charge 0 lies 0.57 eV lower, by its relaxation alone, once the defect has moved to a site nearby, which isn't counted here.", "HSE06": -1.36, "HISS": -1.47, "r²SCAN": -1.21}], "agreement": {"margin": 0.05, "all methods": {"on_each_member's_sign": {"agree": 2, "disagree": 0}, "on_each_pair's_order": {"agree": 0, "disagree": 0, "too_close_to_tell": 1}}, "HISS against HSE06": {"on_each_member's_sign": {"agree": 2, "disagree": 0}, "on_each_pair's_order": {"agree": 0, "disagree": 0, "too_close_to_tell": 1}, "mean_difference": -0.11, "mean_absolute_difference_as_percent_of_the_mean_size": 7.9, "mean_absolute_difference_in_changes_between_members_as_percent_of_their_mean_size": null}, "r²SCAN against HSE06": {"on_each_member's_sign": {"agree": 2, "disagree": 0}, "on_each_pair's_order": {"agree": 0, "disagree": 0, "too_close_to_tell": 1}, "mean_difference": 0.145, "mean_absolute_difference_as_percent_of_the_mean_size": 10.5, "mean_absolute_difference_in_changes_between_members_as_percent_of_their_mean_size": null}}}]}